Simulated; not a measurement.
{"formula": "CaFeCuC", "space_group": "P4/nmm", "property": "electric field gradients and quadrupole couplings", "method": {"name": "r²SCAN", "program": "dft", "known_error": "In our tests on 74 crystals, none a known magnet or with a U, 83 quadrupole couplings lay typically 10% from the measured ones, but small ones can be far off, and in four salts with nearly degenerate d orbitals Fe's Mössbauer splittings were mostly 1.6 to 3 times too large."}, "notes": ["The gradients are for atoms at rest. Vzz is the tensor's principal value of largest size. A coupling is the size of eQVzz/h, for the isotope's tabulated quadrupole moment Q (Stone, IAEA, INDC(NDS)-0833, 2021).", "The gradients are those of the magnetic state, whose order, uneven filling of the orbitals or slight distortion can give a site a gradient or an asymmetry that the structure's symmetry forbids. Where it makes a site's atoms differ, the largest is given. An NQR line leaves out the hyperfine field of that order, which would split it.", "The remaining notes are on the crystal's structure and ground state.", "r²SCAN puts the magnetic metals Cr, Fe and Co too low in energy beside many of their compounds, so one that has been made can seem unstable, most of all where that element is among its competing phases."], "caution": "Some of these results are doubtful; see the notes after them.", "values": {"sites": {"Ca": {"Vzz_1e21_V_per_m2": -4.15, "asymmetry": 0.0, "isotope": "43Ca", "quadrupole_coupling_size_MHz": 4.09, "highest_NQR_line_MHz": 0.877}, "Fe": {"Vzz_1e21_V_per_m2": 5.76, "asymmetry": 0.0}, "Cu": {"Vzz_1e21_V_per_m2": 5.75, "asymmetry": 0.0, "Vzz_axis": "along c", "isotope": "63Cu", "quadrupole_coupling_size_MHz": 30.6, "highest_NQR_line_MHz": 15.3}, "C": {"Vzz_1e21_V_per_m2": 1.4, "asymmetry": 0.0}}}, "structure": {"origin_choice": 2, "cell": {"a": 3.434, "c": 9.851}, "sites": [["Ca", "2c", 0.25, 0.25, 0.2471], ["Fe", "2a", 0.75, 0.25, 0], ["Cu", "2b", 0.75, 0.25, 0.5], ["C", "2c", 0.25, 0.25, 0.9148]], "relaxed_in": "r²SCAN", "starting_structure": "a calculated one from the Alexandria database"}, "ground_state": {"method": "r²SCAN", "program": "dft", "energy_above_hull_meV_per_atom": 204, "magnetic_order": "antiferromagnetic", "kind_of_order_is_decided_in_this_method": false}, "notes_on_the_results": {"notes": ["By Löwdin's projections, Cu's d orbitals hold 9.78 electrons, and dxy + dx²−y² − (dxz + dyz)/2 − dz² is 0.00, with z along the axis of Vzz. These counts move charge from anions to cations, so they compare only between sites with like neighbours, and to about 0.03 electron. A positive imbalance makes Vzz more positive, but uneven p orbitals, which aren't counted, often outweigh it.", "At Ca, Fe and C, a coarser mesh of k-points may change the gradient by up to a quarter, or by 0.04 × 10²¹ V/m² where it is small.", "The remaining notes are on the crystal's structure and ground state.", "The magnetic order is undecided, since the lowest states are too close to rank with confidence. DFT often gives a metal weak moments that the real one lacks, so this one's may not be real."]}, "run_times": {"this_property": ["r²SCAN single point with electric field gradients, 2 runs (8 atoms, spin-polarised): 80 s (1,568 k-points) and 1.7 min (3,380 k-points) on 16 vCPUs (AMD EPYC).", "r²SCAN single point (8 atoms, 768 k-points, spin-polarised): 96 s on 4 vCPUs (AMD EPYC).", "Together these used 55 vCPU-minutes."]}}